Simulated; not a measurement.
{"formula": "La2O2Se", "space_group": "P-3m1", "property": "electric field gradients and quadrupole couplings", "method": {"name": "r²SCAN", "program": "dft", "known_error": "In our tests on 74 crystals, 83 quadrupole couplings of various elements lay typically 10% from the measured ones, and within 25% four times in five, though small ones can be far off."}, "notes": ["The gradients are for atoms at rest. Vzz is the tensor's principal value of largest size. A coupling is the size of eQVzz/h, for the isotope's tabulated quadrupole moment Q (Stone, IAEA, INDC(NDS)-0833, 2021).", "The remaining notes are on the crystal's structure and ground state.", "The gap in r²SCAN is typically 20 to 30% too narrow, by our tests."], "values": {"sites": {"La": {"Vzz_1e21_V_per_m2": -1.75, "asymmetry": 0.0, "Vzz_axis": "along c (towards a neighbouring O)", "isotope": "139La", "quadrupole_coupling_size_MHz": 8.71, "highest_NQR_line_MHz": 1.87}, "O": {"Vzz_1e21_V_per_m2": -1.35, "asymmetry": 0.0, "isotope": "17O", "quadrupole_coupling_size_MHz": 0.837, "highest_NQR_line_MHz": 0.251}, "Se": {"Vzz_1e21_V_per_m2": 4.28, "asymmetry": 0.0}}}, "structure": {"cell": {"a": 4.093, "c": 7.172}, "sites": [["La", "2d", "1/3", "2/3", 0.2885], ["O", "2d", "1/3", "2/3", 0.6236], ["Se", "1a", 0, 0, 0]], "relaxed_in": "r²SCAN", "starting_structure": "a measured one from the Crystallography Open Database"}, "ground_state": {"method": "r²SCAN", "program": "dft", "energy_above_hull_meV_per_atom": 0, "magnetic_order": "none"}, "run_times": {"this_property": ["r²SCAN single point with electric field gradients (5 atoms, 450 k-points): 5 s on 4 vCPUs (AMD EPYC)."]}}